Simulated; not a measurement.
{"formula": "NbMnFe4", "space_group": "F-43m", "property": "electric field gradients and quadrupole couplings", "method": {"name": "r²SCAN", "program": "dft", "known_error": "In our tests on 74 crystals, none a known magnet or with a U, 83 quadrupole couplings lay typically 10% from the measured ones, but small ones can be far off, and in four salts with nearly degenerate d orbitals Fe's Mössbauer splittings were mostly 1.6 to 3 times too large."}, "notes": ["The gradients are for atoms at rest. Vzz is the tensor's principal value of largest size.", "The gradients are those of the magnetic state, whose order, uneven filling of the orbitals or slight distortion can give a site a gradient or an asymmetry that the structure's symmetry forbids. Where it makes a site's atoms differ, the largest is given.", "The remaining notes are on the crystal's structure and ground state.", "r²SCAN can give a metal moments that are too large, or that the real one lacks, and can choose the wrong order."], "values": {"sites": {"Nb": {"Vzz_1e21_V_per_m2": 0.0}, "Mn": {"Vzz_1e21_V_per_m2": 0.0}, "Fe": {"Vzz_1e21_V_per_m2": -6.27, "asymmetry": 0.0, "Vzz_axis": "along ⟨111⟩"}}}, "structure": {"cell": {"a": 6.809}, "sites": [["Nb", "4a", 0, 0, 0], ["Mn", "4c", 0.25, 0.25, 0.25], ["Fe", "16e", 0.6243, 0.6243, 0.6243]], "relaxed_in": "r²SCAN", "starting_structure": "a calculated one from the Alexandria database"}, "ground_state": {"method": "r²SCAN", "program": "dft", "energy_above_hull_meV_per_atom": 0, "magnetic_order": "ferrimagnetic"}, "notes_on_the_results": {"notes": ["Among the atoms of Fe, Vzz lies along 4 different directions.", "By Löwdin's projections, Fe's d orbitals hold 6.79 electrons, and dxy + dx²−y² − (dxz + dyz)/2 − dz² is −0.13, with z along the axis of Vzz. These counts move charge from anions to cations, so they compare only between sites with like neighbours, and to about 0.03 electron. A positive imbalance makes Vzz more positive, but uneven p orbitals, which aren't counted, often outweigh it."]}, "run_times": {"this_property": ["r²SCAN single point with electric field gradients (6 atoms, 17×17×17 k-mesh, spin-polarised): 37 s on 16 vCPUs (AMD EPYC).", "r²SCAN single point with electric field gradients (6 atoms, 13×13×13 k-mesh, spin-polarised): 67 s on 4 vCPUs (AMD EPYC).", "r²SCAN single point (6 atoms, 10×10×10 k-mesh, spin-polarised): 43 s on 4 vCPUs (AMD EPYC).", "Together these used 17 vCPU-minutes."]}}